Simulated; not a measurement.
{"formula": "ScZr3Zn6", "space_group": "P2_1/m", "property": "orbital make-up of the electronic states", "method": {"name": "r²SCAN, with Löwdin's projections of the states", "program": "our DFT code", "known_error": "In our tests on 61 crystals, our DFT code and VASP agreed within 0.05 eV on a centre and 1 point on a share nine times in ten, but another choice of orbitals often changes a share by 10 to 60% of itself, and typically moves a centre by 0.1 eV, or by 0.3 for an early metal's d and 0.7 for a metal's p."}, "notes": ["Our DFT code projects the states on free atoms' orbitals, made orthogonal by Löwdin's method, and our own script averages over energy, so counts and shares are approximate.", "A shell's centre is the mean energy of the middle 80% of its filled states, over all its element's atoms, and its marks are the means around their 10% and 90% points. Its count includes its share of the bonds, so a formally empty shell has one too.", "In our tests against measurement (in arXiv:1505.05245 and arXiv:2007.11150), r²SCAN put the d states of Zn and Cd 1.6 to 3.2 eV too high.", "Energies are from the Fermi level, and states are counted down to −17 eV. A shell may have gaps between its marks, so its centre is a mean and needn't be a level. Weight in a distant band can pull a mark far out, and the centre too.", "Densities of states are of both spins, and are converged to about 5%, except beside narrow peaks and in dips. Those at the Fermi level are averaged over about 0.1 eV, so beside a steep edge they take in its tail.", "The rest of the states lies in shells that aren't named, such as most elements' outer s, or in no orbital, as between the atoms. Most metals' empty p shells aren't projected on, so their neighbours' counts and shares take in part of that weight.", "The d shell of Sc is wide enough to take in part of the neighbours' states, so its weight in the filled states and at the Fermi level can be too high."], "structure": {"cell": {"a": 8.255, "b": 4.502, "c": 9.711, "beta": 104.68}, "sites": [["Sc", "2e", 0.0559, 0.25, 0.3913], ["Zr", "2e", 0.2351, 0.25, 0.9951], ["Zr", "2e", 0.469, 0.25, 0.6043], ["Zr", "2e", 0.6462, 0.25, 0.2054], ["Zn", "2e", 0.1424, 0.25, 0.6903], ["Zn", "2e", 0.3342, 0.25, 0.2899], ["Zn", "2e", 0.5559, 0.25, 0.9054], ["Zn", "2e", 0.7664, 0.25, 0.5075], ["Zn", "2e", 0.8566, 0.25, 0.8068], ["Zn", "2e", 0.9514, 0.25, 0.1033]], "relaxed_in": "r²SCAN", "starting_structure": "a calculated one from the Alexandria database"}, "values": {"filled_shells": {"Sc 3d": {"electrons_per_atom": 2.3, "centre_eV": -1.68, "lower_mark_eV": -5.2, "upper_mark_eV": -0.2}, "Zr 4d": {"electrons_per_atom": 3.6, "centre_eV": -1.72, "lower_mark_eV": -5.0, "upper_mark_eV": -0.3}, "Zn 3d": {"electrons_per_atom": 9.9, "centre_eV": -7.37, "lower_mark_eV": -7.8, "upper_mark_eV": -7.1}}, "states_at_the_fermi_level_per_eV_per_atom": 0.53, "mean_states_per_eV_per_atom_in_ranges_from_the_fermi_level": {"−1.5 to 0 eV": 0.66, "−0.3 to 0 eV": 0.64, "0 to 0.3 eV": 0.4, "0 to 1.5 eV": 0.5}, "shares_at_the_fermi_level_percent": {"Zr 4d": 61, "Sc 3d": 16, "Zn 3d": 2, "the rest": 21}, "states_at_the_fermi_level_per_eV_per_atom_of_its_element": {"Sc 3d": 0.86, "Zr 4d": 1.07, "Zn 3d": 0.014}}, "ground_state": {"method": "r²SCAN", "program": "our DFT code", "energy_above_hull_meV_per_atom": 85, "magnetic_order": "none"}, "notes_on_the_results": {"notes": ["Within 1.5 eV of the Fermi level the density of states, per eV and atom and averaged over about 0.1 eV, is highest (0.77) at −0.45 eV. It stays above half of that from −2.18 to +0.13 eV, which reaches beyond those 1.5 eV. Within 1.5 eV of the Fermi level it is lowest (0.31) at +0.60 eV."]}, "run_times": {"this_property": ["Our DFT code, r²SCAN single point with density of states (20 atoms, 160 k-points, 945-point k-mesh for the density of states): 3.8 min on 16 vCPUs (Intel Xeon)."]}}